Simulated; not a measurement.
{"formula": "Ca2SnO2S2", "space_group": "C2/m", "property": "band gap", "method": {"name": "HSE06, without phonons or spin–orbit coupling, but for the values that name the coupling", "program": "dft", "known_error": "In our tests on 150 semiconductors to which it gave 1 to 4 eV, HSE06 missed the measured gap by 0.3 eV on average, and was up to about 1 eV too narrow in ionic ones."}, "notes": ["HSE06's band edges were sought on its k-mesh, at points where the ground state's bands lie at or near their edges, and where its own levels pointed to a narrower gap. So a place that symmetry doesn't fix is usually taken from those bands, and is only rough.", "The change that spin–orbit coupling makes to the gap is from HSE06 made self-consistent with it.", "Coordinates of k are in the reciprocal axes of the conventional cell."], "values": {"band_gap_eV": 3.41, "gap_type": "indirect, but nearly direct", "valence_top_at": "near k = (0, 0.45, 0)", "conduction_bottom_at": "zone-boundary point k = (0.5, 0.5, 0)", "least_direct_gap_eV": 3.42, "least_direct_gap_at": "zone-boundary point k = (0.5, 0.5, 0)", "band_gap_with_spin_orbit_eV": 3.41, "least_direct_gap_with_spin_orbit_eV": 3.42}, "structure": {"cell": {"a": 11.977, "b": 3.708, "c": 6.76, "beta": 122.36}, "sites": [["Ca", "4i", 0.1956, 0, 0.7405], ["Sn", "2a", 0, 0, 0], ["O", "4i", 0.1849, 0, 0.0724], ["S", "4i", 0.436, 0, 0.6849]], "relaxed_in": "r²SCAN", "starting_structure": "a calculated one from the Alexandria database"}, "ground_state": {"method": "r²SCAN", "program": "dft", "energy_above_hull_meV_per_atom": 64, "band_gap_eV": 2.76, "band_gap_with_spin_orbit_eV": 2.76, "magnetic_order": "none"}, "run_times": {"this_property": ["HSE06 single point with band energies, 2 runs (7 atoms): 10 s (36 k-points, bands at 1 k-point) and 21 s (72 k-points, bands at 5 k-points) on 16 vCPUs (AMD EPYC).", "HSE06+SOC single point with band energies (7 atoms, 36 k-points, bands at 1 k-point): 64 s on 16 vCPUs (AMD EPYC).", "Together these used 25 vCPU-minutes."]}}